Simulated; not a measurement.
{"property": "XPS core-level shifts at a defect", "host": "zinc-blende GaAs", "formula": "GaAs", "space_group": "F-43m", "defect": "B on a site of As", "symbol": "B_As(-2)", "charge": -2, "series": ["Core-level shifts of B in zinc-blende GaAs", "Core-level shifts of the host's atoms around a guest on a site of As in zinc-blende GaAs"], "method": "Every value is calculated by DFT, and not measured, in the plane-wave PAW program VASP 6.6.1. The cell has 216 sites, on a lattice from r²SCAN in our DFT code, with one mean-value k-point, a cutoff of 410 eV, a finer grid for the density than usual and the PAW files As_GW, B_GW and Ga_GW. The Ga that gets a hole has Ga_d_GW instead, whose d shell is in the valence, both with the hole and without, but not in the relaxation or the table of atoms. The start is the lowest state of this charge in an earlier search of many sites, shapes and spins, in r²SCAN and HSE06. Its relaxation is in the meta-GGA r²SCAN, as a closed shell. That state's bonds, charges and core levels are used to choose at most three atoms, within 5.5 Å of the defect. On that structure, r²SCAN, the screened hybrid HSE06 and the GGA PBEsol give each one's binding energy as the difference of two total energies (ΔSCF), without and with a whole core hole. Its electron leaves the cell, the valence electrons relax, and the atoms and the other core electrons are held. The hole has no spin, and there is no spin–orbit coupling. Such an energy holds a constant of the PAW file, so only its shift is given, from a reference in the same supercell. Our own code aligns each cell with the perfect one by its far atoms' core levels, and takes out the potential of a charged defect's images, as Kumagai and Oba's point charges (Phys. Rev. B 89, 195205) in the crystal's calculated static permittivity. Bader charges are from critic2, with the smooth valence density summed in the whole density's basins, so they can differ from all-electron ones. The warm-ups start from neutral atoms' density, which in a charged cell draws a harmless warning from VASP's mixer (BRMIX).", "definitions": "A positive shift is to a higher binding energy. It's that between two peaks of one sample, with one Fermi level, in the limit of few defects. A defect that moves the Fermi level also moves all the peaks together, which isn't counted. A charged defect's own potential is counted, with no screening by free carriers or by a nearby defect of the other sign. The initial-state part is from the Kohn–Sham core level in the ground state, and the screening part is the rest, which is negative where the electrons screen the hole better than at the reference. The final state is the one that an SCF with a closed shell reached, and there are no satellites, widths or intensities. Few atoms lie beside a dilute defect, so a shift doesn't show that its peak could be seen. A small v is a vacancy.", "lab_check": "This method missed its lab check, whose mark was a mean miss of 25%. On 36 shifts of a host's atom with one or two known bonds changed, r²SCAN's mean miss was 0.63 eV, or 56% of the measured shifts' mean size (59% in HSE06 and 52% in PBEsol). Of the 34 that were measured at 0.3 eV or more, it gave 33 the right sign and 1 almost no shift, but it gave the smaller shift of Si–H in silicon the wrong sign. All are lines of O, C, Si, Ge or As, so no metal's line was checked, and none was measured at a lone defect in a bulk crystal. They are of the same bond at a surface, at an interface or in a film, where its strain, screening and charge differ. Our shift was too large in 13 of the 14 where our defect was charged (mostly O–H), and too small in 15 of the 22 where it was neutral. On 6 shifts between two forms of a guest, mostly in heavily doped or implanted samples, r²SCAN's mean miss was 2.55 eV (89%), with every sign right. Most of that miss is from two shifts in SiO₂ between forms of opposite charge, which it made about 2.5 times too large.", "known_error": "In our tests in r²SCAN, a cell about twice as large moved 35 shifts at 16 charged defects by a mean 0.02 eV (1.5% of their mean size) and at most 0.08, and 12 shifts at 6 neutral ones by a mean 0.04 eV (6%) and at most 0.15, at a deep defect in silicon. A cutoff of 600 eV with harder PAW files for the light elements moved 20 shifts by a mean 0.01 eV (0.7%). Like atoms' core levels in the perfect cells differ by up to 0.04 eV, and mostly by under 0.01, so a shift of under 0.1 eV means little. Searching 47 defects again, with three times the random moves, found a state that was over 0.1 eV lower at 5 of their 154 stable charges (3%), all in oxides.", "notes": ["With one k-point, atoms that should be alike beside a deep defect in silicon can differ in their places and shifts, and the most shifted of them is the one given. This host's narrow gap probably gives it the same error.", "In our test on one pair of gas molecules, the frozen core of this PAW file for B made the B 1s shift 7% larger than all-electron ΔSCF's in PySCF.", "This PAW file for As freezes the shallow 3d shell that holds the hole, which can put its shifts off, above all beside O or F. "], "lines": [{"line": "B 1s", "atom": "B1", "which": "the defect's own B", "neighbours_in_r²SCAN": "4 Ga at 2.08 Å", "Bader_charge_in_r²SCAN_e": -0.56, "against": "the line of B_Ga(0) in the same crystal", "shift_eV": {"r²SCAN": -3.25, "HSE06": -3.32, "PBEsol": -2.95}, "agreement_between_methods": "The three methods agree on the sign. They span 0.37 eV, or 12% of their mean size.", "parts_in_r²SCAN_eV": {"initial_state": -3.14, "screening": -0.11}, "alignment_and_images_included_in_r²SCAN_eV": -0.34, "reference_sites_in_r²SCAN": [{"neighbours": "4 As at 2.17 Å", "Bader_charge_e": 0.25}]}, {"line": "Ga 2p", "atom": "Ga3", "which": "the Ga whose bonds the defect changes most, or one of several such, which is on or near a site of its own, 2.1 Å from the nearest part of the defect", "neighbours_in_r²SCAN": "1 B at 2.08 Å and 3 As at 2.53 Å", "Bader_charge_in_r²SCAN_e": 0.6, "against": "the line of Ga in the perfect crystal", "shift_eV": {"r²SCAN": -0.98, "HSE06": -1.0, "PBEsol": -0.9}, "agreement_between_methods": "The three methods agree on the sign. They span 0.10 eV, or 10% of their mean size.", "parts_in_r²SCAN_eV": {"initial_state": -0.99, "screening": 0.01}, "alignment_and_images_included_in_r²SCAN_eV": -0.36, "reference_sites_in_r²SCAN": [{"neighbours": "4 As at 2.45 Å", "Bader_charge_e": 0.67}]}, {"line": "As 3d", "atom": "As16", "which": "of the As at and around the defect, the one with the largest initial-state shift, which is on or near a site of its own, 3.9 Å from the nearest part of the defect", "neighbours_in_r²SCAN": "4 Ga at 2.45 to 2.53 Å", "Bader_charge_in_r²SCAN_e": -0.68, "against": "the line of As in the perfect crystal", "shift_eV": {"r²SCAN": -0.57, "HSE06": -0.57, "PBEsol": -0.53}, "agreement_between_methods": "The three methods agree on the sign. They span 0.04 eV, or 7% of their mean size.", "parts_in_r²SCAN_eV": {"initial_state": -0.55, "screening": -0.02}, "alignment_and_images_included_in_r²SCAN_eV": -0.35, "reference_sites_in_r²SCAN": [{"neighbours": "4 Ga at 2.45 Å", "Bader_charge_e": -0.67}]}], "structure_in_r²SCAN": {"shape": "One B lies on a 4-fold site of As, with 4 Ga at 2.08 Å.", "largest_force_eV_per_Å": 0.03, "triplet_above_the_closed_shell_at_this_structure_and_k_point_eV": 1.48, "nearest_and_most_shifted_atoms": {"columns": "atom, x, y and z (Å from the defect's middle), Bader charge (e), and initial-state shift (eV; As 3d, B 1s and Ga 2p) from its own site in the perfect crystal, or for one of the defect's own atoms from its reference. The initial-state shifts of Ga are rough here, with the d shell frozen, which has moved them by up to 0.6 eV, or more than their size", "rows": ["B1 0.000 0.000 0.000 -0.56 -3.14", "Ga2 -1.199 -1.206 -1.197 +0.60 -1.03", "Ga3 -1.197 1.197 1.208 +0.60 -1.03", "Ga4 1.208 1.197 -1.197 +0.60 -1.03", "Ga5 1.203 -1.203 1.203 +0.60 -1.01", "As6 -2.779 2.779 0.033 -0.68 -0.55", "As7 0.033 2.779 -2.779 -0.68 -0.55", "As8 -2.780 -0.033 -2.780 -0.68 -0.55", "As9 -0.025 -2.786 -2.781 -0.68 -0.55", "As10 2.787 2.781 -0.024 -0.68 -0.55", "As11 -2.782 0.024 2.787 -0.68 -0.55", "As12 -0.024 2.782 2.787 -0.68 -0.55", "As13 2.787 0.024 -2.782 -0.68 -0.55", "As14 -2.782 -2.787 -0.024 -0.68 -0.55", "As15 2.785 -0.029 2.785 -0.68 -0.55", "As16 2.785 -2.785 0.028 -0.68 -0.55", "As17 0.028 -2.785 2.785 -0.68 -0.55"]}, "references": {"B_Ga(0)": "One B lies on a 4-fold site of Ga, with 4 As at 2.17 Å."}, "primitive_cell_Å": ["2.8340 -2.8341 0.0000", "-2.8340 0.0000 -2.8340", "2.8340 2.8341 0.0000"], "supercell_matrix": [[3, 6, 3], [3, 0, 3], [3, 0, -3]], "nearest_image_Å": 17}, "run_times": ["r²SCAN relaxation in VASP, with core levels and a triplet's single point, 2 runs (216 atoms): 1,123 to 1,408 s each on 16 vCPUs (AMD EPYC, Intel Xeon).", "r²SCAN relaxation of the perfect cell in VASP, with core levels (216 atoms): 655 s on 16 vCPUs (AMD EPYC).", "r²SCAN single point in VASP, and its Bader charges in critic2, 3 runs (216 atoms): 948 to 1,031 s each on 16 vCPUs (AMD EPYC, Intel Xeon).", "r²SCAN single points without a core hole and with each, in VASP, from a semilocal warm-up, 5 runs (216 atoms): 730 to 1,416 s each on 16 vCPUs (AMD EPYC).", "HSE06 single point without a core hole, in VASP, from a semilocal warm-up, 5 runs (216 atoms): 1,531 to 2,735 s each on 16 vCPUs (AMD EPYC, Intel Xeon).", "HSE06 single point with a core hole, in VASP, from a semilocal warm-up, 6 runs (216 atoms): 1,536 to 2,462 s each on 16 vCPUs (AMD EPYC, Intel Xeon).", "PBEsol single points without a core hole and with each, in VASP, from a semilocal warm-up, 5 runs (216 atoms): 333 to 769 s each on 16 vCPUs (AMD EPYC).", "PBEsol single point without a core hole, in VASP, from a semilocal warm-up (216 atoms): 140 s on 16 vCPUs (Intel Xeon)."]}